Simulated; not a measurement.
{"formula": "Rb5CuSb2", "space_group": "R-3m", "property": "effective masses", "method": {"name": "r²SCAN+rVV10 without spin–orbit coupling or phonons, as the bare bands' conductivity masses, averaged over each edge's carriers at 300 K", "program": "The DFT code and BoltzTraP2 26.3.1", "known_error": "In our tests against HSE06 with spin–orbit coupling, r²SCAN's mean masses were 8% off for the electrons of 12 semiconductors and 13% off for the holes of nine, which were mostly too light."}, "notes": ["A carrier's mass is the harmonic mean over directions.", "The distance to the next band is the least at one k-point, among the states within 0.1 eV of the edge.", "Spin–orbit coupling on its heavy atoms can change the masses markedly.", "Coordinates of k are in the reciprocal axes of the conventional cell.", "The remaining notes are on the crystal's structure and ground state.", "Without spin–orbit coupling, a narrow gap in r²SCAN+rVV10 of a compound of Sb, Te, Hg or Tl can be too wide as well as too narrow."], "structure": {"cell": {"a": 6.135, "c": 28.581}, "sites": [["Rb", "3a", 0, 0, 0], ["Rb", "6c", 0, 0, 0.1398], ["Rb", "6c", 0, 0, 0.2838], ["Cu", "3b", 0, 0, 0.5], ["Sb", "6c", 0, 0, 0.4134]], "relaxed_in": "r²SCAN+rVV10", "starting_structure": "a calculated one from the Open Quantum Materials Database"}, "values": {"electron_mass_mₑ": 0.22, "electron_density_of_states_mass_mₑ": 0.22, "effective_density_of_conduction_states_at_300_K_per_cm3": 2.5e+18, "conduction_bottom_at": "Γ", "distance_to_the_next_conduction_band_eV": 1.23, "hole_mass_mₑ": 1.9, "hole_masses_by_direction_mₑ": {"in the ab plane": 1.7, "along c": 2.6}, "hole_density_of_states_mass_mₑ": 5.1, "effective_density_of_valence_states_at_300_K_per_cm3": 2.9e+20, "valence_top_at": "zone-boundary point k = (0.5, 0, 0.5)", "distance_to_the_next_valence_band_eV": 0.0}, "ground_state": {"method": "r²SCAN+rVV10", "program": "dft", "energy_above_hull_meV_per_atom": 1, "magnetic_order": "none"}, "run_times": {"this_property": ["r²SCAN+rVV10 single point with band energies, 2 runs (8 atoms, 32 k-points): 6 s (bands at 28 k-points) and 6 s (bands at 34 k-points) on 4 vCPUs (AMD EPYC).", "r²SCAN+rVV10 single point with band energies, 4 runs (8 atoms, 32 k-points): from 6 s (bands at 206 k-points) to 19 s (bands at 320 k-points) on 16 vCPUs, summing to 53 s.", "BoltzTraP2, band interpolation and Boltzmann transport (8 atoms, 3 bands, 408 irreducible k-points): 10 s on 4 vCPUs (AMD EPYC).", "Together these used 16 vCPU-minutes."]}}